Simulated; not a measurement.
{"formula": "TiNb3Ga4", "space_group": "Pmn2_1", "property": "plasma frequency and Fermi velocity", "method": {"name": "r²SCAN", "program": "The DFT code and BoltzTraP2 26.3.1", "known_error": "In our tests on 28 metals, its plasma frequencies missed the measured ones by 13% in the median and were mostly too high, most of all in the magnets Fe and FeSn, at 1.7 and 2.6 times the measured."}, "notes": ["BoltzTraP2 interpolated the bands from 918 irreducible k-points. The sums over the Fermi surface are at 300 K, without spin–orbit coupling. The plasma frequency is Drude's, unscreened. All electrons are taken to have one mean free path λ, which isn't calculated. Correlations that make electrons heavier are left out."], "values": {"plasma_frequency_eV": 2.79, "rms_fermi_velocity_1e5_m_per_s": 3.49, "resistivity_times_mean_free_path_1e-16_ohm_m2": 23.3, "lowest_plasma_frequency_eV": 2.73, "highest_plasma_frequency_eV": 2.88, "resistivity_times_mean_free_path_along_best_axis_1e-16_ohm_m2": 21.2, "resistivity_times_mean_free_path_along_worst_axis_1e-16_ohm_m2": 25.6}, "structure": {"cell": {"a": 8.593, "b": 5.488, "c": 5.489}, "sites": [["Ti", "2a", 0, 0.0243, 0], ["Nb", "2a", 0, 0.478, 0.4531], ["Nb", "4b", 0.2499, 0.2517, 0.7251], ["Ga", "2a", 0, 0.5173, 0.9584], ["Ga", "2a", 0, 0.9829, 0.4934], ["Ga", "4b", 0.2341, 0.7533, 0.7253]], "relaxed_in": "r²SCAN", "starting_structure": "a calculated one from the Alexandria database"}, "ground_state": {"method": "r²SCAN", "program": "dft", "energy_above_hull_meV_per_atom": 110, "magnetic_order": "none"}, "notes_on_the_results": {"notes": ["The plasma frequency is 2.88 eV along c, 2.77 along a and 2.73 along b, with a root mean square of 2.79. On their own k-mesh, these sums have 0.40 states per eV and atom at the Fermi level.", "The resistivity times λ is 21.2 × 10⁻¹⁶ Ω m² along c, 23.5 along b and 25.6 along a, with a harmonic mean of 23.3."]}, "run_times": {"this_property": ["r²SCAN single point with band energies, 7 runs (16 atoms, 200 k-points): from 29 s (bands at 64 k-points) to 1.7 min (bands at 918 k-points) on 16 vCPUs (Intel Xeon), summing to 7.7 min.", "BoltzTraP2, band interpolation and Boltzmann transport, 4 runs (16 atoms): from 3 s (8 bands, 64 irreducible k-points) to 5 s (9 bands, 918 irreducible k-points) on 4 vCPUs (AMD EPYC), summing to 14 s.", "Together these used 2.1 vCPU-hours."]}}